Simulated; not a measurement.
{"formula": "K2Ta3WO12", "space_group": "R-3m", "property": "relaxed structure and formation energy", "method": {"name": "r²SCAN", "program": "dft", "known_error": "On oxides and halides in our tests, it missed measured formation enthalpies by 0.07 eV per atom and volumes by 1% on average. Its competing phases and elements may have used any of our builds. Put on one zero, their energies agreed within 0.13 meV per atom in nine of ten, but about one magnetic run in fifty ended in another state."}, "notes": ["The values with spin–orbit coupling rest on a further run, with no atom moved and the spins started along c. All the others leave it out.", "The hull is built from a list of measured and predicted phases of these elements, in the same method. Most of those were relaxed by a learned potential and then loosely by DFT, which in a few left the potential's cell as it was.", "In our tests the cohesive energies of 22 transition metals missed by 0.4 eV per atom on average, and a compound carries its elements' errors in proportion.", "The states at the Fermi level are averaged over about 0.1 eV.", "A label such as O1 counts that element's sites, in the structure's order.", "The formation energy is relative to bcc K, bcc Ta, bcc W and O₂ molecules.", "Our list of phases has no other structure of this formula, so none was compared.", "Without a U, r²SCAN can turn an insulating oxide or halide with moments into a metal.", "r²SCAN can give a metal moments that are too large, or that the real one lacks, and can choose the wrong order."], "caution": "Some of these results are doubtful; see the notes after them.", "values": {"formation_energy_eV_per_atom": -2.676, "energy_above_hull_meV_per_atom": 96, "cohesive_energy_eV_per_atom": 6.43, "band_gap_eV": 0.0, "states_at_fermi_level_per_eV_per_atom": 0.38, "unenhanced_sommerfeld_coefficient_mJ_per_K2_per_mol_of_atoms": 0.89, "density_g_per_cm3": 5.87, "volume_Å3_per_atom": 15.66, "magnetic_order": "ferromagnetic", "kind_of_order_is_decided_in_this_method": false, "net_moment_μB_per_formula_unit": 1.0, "formation_energy_with_spin_orbit_eV_per_atom": -2.671, "band_gap_with_spin_orbit_eV": 0.0, "states_at_fermi_level_with_spin_orbit_per_eV_per_atom": 0.38, "dimensions_of_bonding": 3, "is_polar": false, "nearest_neighbours_Å": {"W–O": 1.9, "Ta–O": 1.97, "K–O": 3.16}, "neighbours": {"K": "18 O at 3.16 to 3.79 Å", "Ta": "6 O (4 at 1.97 and 2 at 1.98 Å) [TaO₆ octahedron]", "W": "6 O at 1.90 Å [WO₆ octahedron]", "O1": "1 W at 1.90 Å, 1 Ta at 1.98 Å (W–O–Ta 142°) and 1 K at 3.33 Å", "O2": "2 Ta at 1.97 Å (139° apart) and 2 K at 3.16 and 3.67 Å"}, "shortest_distances_of_other_pairs_Å": {"Ta–W": 3.67, "Ta–Ta": 3.69}, "lowest_mixture_of_other_formulas": [{"formula": "KTaWO6", "space_group": "Ima2", "share_of_atoms": 0.5, "formation_energy_eV_per_atom": -2.688, "structure_is_from": "the Materials Project"}, {"formula": "K2Ta4O11", "space_group": "R-3c", "share_of_atoms": 0.472, "formation_energy_eV_per_atom": -3.022, "structure_is_from": "the Materials Project"}, {"formula": "O2", "space_group": "C2/m", "share_of_atoms": 0.028, "formation_energy_eV_per_atom": -0.028, "structure_is_from": "the Materials Project"}], "energy_above_that_mixture_meV_per_atom": 96}, "structure": {"cell": {"a": 7.374, "c": 17.951}, "sites": [["K", "6c", 0, 0, 0.3808], ["Ta", "9d", 0.5, 0, 0.5], ["W", "3a", 0, 0, 0], ["O", "18h", 0.1217, 0.8783, 0.9388], ["O", "18h", 0.1265, 0.8735, 0.1896]], "relaxed_in": "r²SCAN", "before_relaxation": {"source": "a calculated one from the Alexandria database", "space_group": "R-3m", "cell": {"a": 7.45, "c": 18.202}, "sites": [["K", "6c", 0, 0, 0.3803], ["Ta", "9d", 0.5, 0, 0.5], ["W", "3a", 0, 0, 0], ["O", "18h", 0.1228, 0.8772, 0.9386], ["O", "18h", 0.126, 0.874, 0.189]]}}, "notes_on_the_results": {"notes": ["DFT reaches this structure both by itself and after a learned potential has taken the relaxation's first steps. No distortion of lower symmetry was looked for, except any that an order of spins or orbitals brings, so the crystal may be unstable against one.", "Through its 6 O, Ta shares corners with 4 Ta (Ta–O–Ta 139°) and 2 W. Through its 6 O, W shares corners with 6 Ta. That count leaves out K.", "The magnetic order is undecided, since a rougher run with opposed spins, which are slight within the atomic spheres, ended near or below parallel spins and wasn't followed up.", "Its Fermi level lies about 0.2 eV below a gap of about 3.5 eV, with 1 hole between them for every 18 atoms."]}, "run_times": {"relaxation_and_ground_state": ["The learned potential PET-MAD, first guess at the structure, which DFT may not use (18 atoms): 19 s on 4 vCPUs (AMD EPYC).", "r²SCAN single point, 5 runs (18 atoms): from 26 s (3×3×3 k-mesh, spin-polarised) to 67 s (4×4×4 k-mesh, spin-polarised, light settings) on 4 vCPUs (Intel Xeon), summing to 3.8 min.", "r²SCAN single point, 4 runs (spin-polarised, light settings): from 9 s (18 atoms, 4×4×4 k-mesh) to 29 s (36 atoms, 32 k-points) on 16 vCPUs (Intel Xeon), summing to 65 s.", "r²SCAN relaxation, 5 runs (18 atoms): from 12 s (4×4×4 k-mesh, spin-polarised, 4 steps) to 25 s (7×7×7 k-mesh, spin-polarised, 2 steps) on 16 vCPUs (Intel Xeon), summing to 99 s.", "r²SCAN single point with band energies, 3 runs (18 atoms, 7×7×7 k-mesh, spin-polarised): from 19 s (bands at 26 k-points) to 35 s (bands at 101 k-points) on 16 vCPUs (Intel Xeon), summing to 74 s.", "r²SCAN single point with density of states (18 atoms, 4×4×4 k-mesh, 8×8×8 k-mesh for the density of states, spin-polarised): 12 s on 16 vCPUs (Intel Xeon).", "r²SCAN+SOC single point with density of states (18 atoms, 4×4×4 k-mesh, 8×8×8 k-mesh for the density of states): 49 s on 16 vCPUs (Intel Xeon).", "Together these used 96 vCPU-minutes."]}}